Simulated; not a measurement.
{"formula": "Ca2TiO4", "space_group": "P2_1/c", "property": "spin–orbit splittings at the band edges", "method": {"name": "r²SCAN with spin–orbit coupling", "program": "dft", "known_error": "In our tests on 11 semiconductors with no atom heavier than tellurium, r²SCAN's split-off energies were typically 5% under the measured ones (in Carrier and Wei, arXiv:cond-mat/0403409), while its gaps are usually too narrow, and its spin splittings have had only one test against measurement (Sakano et al., arXiv:1205.3005)."}, "notes": ["The bands, and so the gap, were made self-consistent with spin–orbit coupling, with no atom moved.", "The crystal has an inversion, which with time reversal keeps every level twofold, so no band's spins are split.", "Coordinates of k are in the reciprocal axes of the conventional cell.", "The remaining notes are on the crystal's structure and ground state.", "In a wide-gap oxide of Ti, V, Nb, Ta, Mo or W, the gap in r²SCAN is typically 0 to 15% below the measured edge of absorption, by our tests."], "caution": "The crystal's structure or ground state is in some doubt; see the notes after the results.", "values": {"r²SCAN_gap_without_the_coupling_eV": 4.75, "r²SCAN_gap_with_the_coupling_eV": 4.75, "valence_top_at": "Γ", "conduction_bottom_at": "near k = (0.12, 0, 0.37)", "valence_spin_splitting_meV": 0, "valence_spin_splitting_coefficient_α_eV_Å": 0, "conduction_spin_splitting_meV": 0, "conduction_spin_splitting_coefficient_α_eV_Å": 0}, "structure": {"cell": {"a": 5.756, "b": 6.976, "c": 10.414, "beta": 115.22}, "sites": [["Ca", "4e", -0.0027, 0.0049, 0.2922], ["Ca", "4e", 0.27, 0.1532, 0.061], ["Ti", "4e", 0.3678, 0.718, 0.0821], ["O", "4e", 0.1402, 0.6552, 0.6331], ["O", "4e", 0.2589, 0.0232, 0.5431], ["O", "4e", 0.2949, 0.2375, 0.2881], ["O", "4e", 0.3093, 0.6528, 0.4198]], "relaxed_in": "r²SCAN", "starting_structure": "a guess, made by putting other elements into another crystal's structure, and relaxing or resizing it with learned potentials"}, "ground_state": {"method": "r²SCAN", "program": "dft", "energy_above_hull_meV_per_atom": 54, "magnetic_order": "none"}, "notes_on_the_results": {"notes": ["Without the coupling, neither edge is a threefold level that lies clear of the other bands, so no split-off energy is given.", "The remaining notes are on the crystal's structure and ground state.", "The crystal lies 54 meV per atom above another structure of this formula, one built by analogy with a form of Ca₂GeO₄, in space group Pnma."]}, "run_times": {"this_property": ["r²SCAN+SOC single point with band energies (28 atoms, 24 k-points, with a search for the band edges over many further k-points): 28 s on 16 vCPUs (AMD EPYC)."]}}